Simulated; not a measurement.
{"molecule": "InCl2(OEt)", "what": "The cross section and rate for the ionisation of dichloro(ethoxo)indium by electrons, with its polarisability, in the gas", "formula": "C2H5Cl2InO", "ligands": {"OEt": "ethoxo"}, "about": "Each species is calculated as one molecule in vacuum, in its lowest form found. Molecules are chosen to fill series, and some have never been made.", "series": ["The ions of MCl2(OEt), in the gas", "The ions of In(OEt)X2, in the gas", "The ions of InCl2X, in the gas", "The ions of InClₙ(OEt), in the gas", "The ions of InCl₃₋ₙ(OEt)ₙ, in the gas"], "method": {"structure": "The lowest form found of the neutral, a singlet, from starts that the learned potential OrbMol-v2 proposed. It was relaxed in ωB97X-D3(BJ), in PySCF.", "cross_section": "The binary-encounter-Bethe (BEB) model of Kim and Rudd (Phys. Rev. A 50, 3954), a formula with no fitted constant, on the binding and kinetic energies of Hartree–Fock orbitals from PySCF 2.15.1. Those are in def2-TZVP. The level with the largest share (96%) of the orbital that ωB97X-D3(BJ)'s ion lacks is moved to ωB97M-V's vertical ionisation energy, as is any that lies above that, and the others keep Hartree–Fock's energies, which are often too deep. The rates depend strongly on those levels, so they're rougher than the peak. It's the total over all the ions that a collision gives, but leaves out excitation followed by autoionisation. Orbitals of like energies are listed together. Atoms beyond Ne have that basis uncontracted, and SBKJC core potentials, after Huo and Kim (Chem. Phys. Lett. 319, 576). Ionisation from those cores is left out.", "on_G₀W₀'s_levels": "The same sum, on ωB97X-D3(BJ)'s orbitals in that basis, with their binding energies from PySCF's G₀W₀ (density-fitted, by analytic continuation), and with no level moved. Each estimates a band of the photoelectron spectrum, without spin–orbit coupling, though beyond about 20 eV a real band often breaks up into satellites. Levels that DFT puts deeper than 40 eV only keep DFT's energies, and are marked so. A level's make-up is Löwdin's, in the free atoms' orbitals.", "dipole_and_polarisability": "ωB97M-V without its VV10 term, in PySCF, with all electrons in x2c-TZVPPall and diffuse functions. The polarisability is the electronic part alone, from the dipole in small static fields."}, "checks_against_measurements": ["On 13 measured peak cross sections of main-group molecules (etchants, CO2 and halides of Si, Ga, Ge and Sn), BEB on Hartree–Fock's levels is off by a mean of 1.54 Å² (20.6%), and it misses the limits that were set beforehand (20% in values, 50% in their differences, and 85% of those with the right sign). Its mean signed error is -9.8%, and its largest is 3.71 Å². Its differences between related molecules are 38% off, and 10 of the 11 that are clearly not zero have the right sign. On those 13, BEB on G₀W₀'s levels is off by 22.7%, and misses the limits too. On 7 more (alcohols, oxides of nitrogen and C2H2), which are too few to judge, the two are off by 12.5% and 20.6%, or 16.1% and 19.5% with a rough value for SiMe4.", "The rates, and the cross sections away from the peak, aren't checked.", "On 240 measured photoelectron bands up to 20 eV, of 50 small closed-shell molecules with no metal (matched in order), G₀W₀ is off by a mean of 0.24 eV (1.6%) and at most 1.0 eV, which passes the limit of 3% that was set beforehand. On 58 measured first bands of closed shells, many with heavy atoms, G₀W₀ is off by a mean of 0.15 eV (1.3%) and at most 0.5 eV, which passes the limit of 3% that was set beforehand. Radicals' aren't checked.", "On 16 measured polarisabilities (of hydrides, halides, three metallocenes and OsO4), ωB97M-V is off by a mean of 0.31 Å³ (3.6%), which passes the limit of 6% that was set beforehand, as do its trends. It had no case like this one, so this counts as unchecked."], "vertical_ionisation_energy_eV": {"ωB97M-V": 10.24, "PBE0-D3(BJ)": 10.07, "r²SCAN-D4": 9.91, "B2GP-PLYP-D3(BJ)": 10.36, "CCSD(T)": 10.4}, "Hartree–Fock_orbitals_[binding_eV,kinetic_eV,electrons]": [[12.0, 47.0, 2], [12.0, 52.5, 2, "moved to the ionisation energy"], [12.6, 24.5, 4], [12.9, 26.8, 2], [13.0, 24.1, 2], [13.5, 26.2, 2], [14.6, 32.9, 4], [15.2, 30.9, 2], [16.2, 37.8, 2], [17.1, 37.9, 2], [18.0, 30.3, 2], [22.8, 40.2, 2], [27.4, 47.1, 2], [28.4, 59.3, 4], [29.8, 119.1, 6], [30.7, 76.6, 4], [36.1, 69.7, 2], [99.2, 89.6, 6], [146.4, 59.6, 2], [306.3, 436.0, 4], [559.1, 794.5, 2]], "BEB_cross_section_Å²": {"12 eV": 0.164, "15 eV": 1.53, "20 eV": 5.08, "30 eV": 10.1, "50 eV": 14.7, "70 eV": 15.9, "100 eV": 15.7, "200 eV": 12.9, "500 eV": 7.77, "1000 eV": 4.77}, "its_peak": {"eV": 80, "Å²": 16.0}, "BEB_rate_coefficient_for_Maxwellian_electrons_m³_per_s": {"kT = 2 eV": {"value": 2.2e-16, "with_the_methods'_highest_and_lowest_ionisation_energies": [2.1e-16, 2.4e-16]}, "kT = 3 eV": {"value": 2.2e-15, "with_the_methods'_highest_and_lowest_ionisation_energies": [2.2e-15, 2.3e-15]}, "kT = 5 eV": {"value": 1.7e-14, "with_the_methods'_highest_and_lowest_ionisation_energies": [1.7e-14, 1.8e-14]}, "kT = 10 eV": {"value": 1e-13, "with_the_methods'_highest_and_lowest_ionisation_energies": [9.9e-14, 1e-13]}}, "on_G₀W₀'s_levels": {"G₀W₀_levels_[binding_eV,kinetic_eV,electrons,make-up]": [[10.6, 56.1, 2, "69% O 2p"], [10.9, 51.3, 2, "52% O 2p"], [11.9, 24.8, 4, "98% Cl 3p"], [12.1, 27.7, 2, "83% Cl 3p"], [12.3, 23.3, 2, "86% Cl 3p"], [12.8, 27.4, 2, "84% Cl 3p"], [13.7, 33.3, 4, "41% C 2p, 30% H 1s"], [14.2, 34.8, 2, "34% C 2p, 30% Cl 3p"], [15.1, 32.0, 2, "37% C 2p, 21% Cl 3p"], [15.8, 37.4, 2, "42% C 2p, 27% O 2p"], [16.7, 30.8, 2, "46% C 2p"], [20.5, 42.1, 2, "30% C 2s, 30% H 1s"], [24.1, 52.4, 2, "42% C 2s, 24% H 1s"], [24.4, 73.6, 4, "50% In 4d, 40% Cl 3s"], [26.0, 116.0, 6, "93% In 4d"], [26.3, 61.8, 2, "48% In 4d, 45% Cl 3s"], [26.4, 59.3, 2, "47% Cl 3s, 46% In 4d"], [30.6, 69.9, 2, "62% O 2s"], [86.7, 89.8, 6, "100% In 4p", "DFT's"], [129.8, 60.4, 2, "99% In 4s", "DFT's"], [280.3, 435.5, 4, "99% C 1s", "DFT's"], [522.9, 793.9, 2, "100% O 1s", "DFT's"]], "BEB_cross_section_Å²": {"12 eV": 0.226, "15 eV": 2.21, "20 eV": 6.25, "30 eV": 11.9, "50 eV": 16.8, "70 eV": 17.9, "100 eV": 17.6, "200 eV": 14.2, "500 eV": 8.56, "1000 eV": 5.24}, "its_peak": {"eV": 76, "Å²": 18.0}, "BEB_rate_coefficient_for_Maxwellian_electrons_m³_per_s": {"kT = 2 eV": 3e-16, "kT = 3 eV": 2.9e-15, "kT = 5 eV": 2.1e-14, "kT = 10 eV": 1.2e-13}, "agreement": "Its first level, at 10.64 eV, is 4% above ωB97M-V's vertical ionisation energy. Its peak is 12% above that on Hartree–Fock's levels, and its rate at kT = 3 eV is 31% above theirs."}, "in_ωB97M-V": {"dipole_moment_D": 1.85, "mean_polarisability_Å³": 13.6}, "atoms_in_ωB97X-D3(BJ)_Å": "In 0.000 0.000 0.000; Cl -2.055 0.921 -0.389; Cl 1.087 0.437 1.979; C 3.086 -0.353 -1.376; C 2.176 -1.553 -1.176; O 0.802 -1.210 -1.308; H 2.930 0.390 -0.585; H 2.888 0.116 -2.343; H 4.138 -0.650 -1.340; H 2.379 -2.310 -1.942; H 2.373 -2.014 -0.200", "run_times": ["ωB97X-D3(BJ) relaxations of a neutral species, with its vibrations, and its single points in four functionals and with spin–orbit coupling, and its ions at that structure, its Hartree–Fock orbitals and its dipole in small fields, in PySCF (11 atoms): 601 s on 8 vCPUs (AMD EPYC).", "ωB97X-D3(BJ) single points of a neutral and its cation, with the neutral's Hartree–Fock orbitals and G0W0 levels, in PySCF (11 atoms): 124 s on 4 vCPUs (Intel Xeon)."]}